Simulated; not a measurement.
{"formula": "CaPtF6", "space_group": "R-3", "property": "surface energy and band edges", "of": {"face": "(0 1 -1 2)", "termination": "F, with 2 F at 1.18 Å beneath it as cut"}, "method": {"name": "r²SCAN on a slab, with HSE06 for the band edges that are marked so", "program": "dft", "known_error": "In our tests on ten faces, ionisation energies were on average 0.4 eV off in HSE06 and 0.8 in r²SCAN, and up to 1.1 and 1.7 too low (MgO), and seven faces' affinities 0.3 and 0.4 eV off on average, and up to 0.9 and 1.2; the surface energy is untested."}, "notes": ["The band edges are the crystal's own, and leave out the face's states in the gap.", "The cut breaks 6.6 Ca–F (2.26 Å) bonds per nm², for the two new faces together.", "The slab is bare and stoichiometric. A learned potential (PET-OMat) chose its cut and starting positions, from which r²SCAN relaxed it, with its middle held. A reconstruction may have been missed.", "The remaining notes are on the crystal's structure and ground state.", "In our tests on compounds of Rh, Ir, Pd, Pt or Au with oxygen or a halogen, the gap in r²SCAN was typically 30 to 50% narrower than HSE06's, which may itself be too wide.", "With spin–orbit coupling a gap in r²SCAN is usually too narrow, so it needn't be nearer the real one than the gap without."], "structure": {"cell": {"a": 5.222, "c": 14.867}, "sites": [["Ca", "3a", 0, 0, 0], ["Pt", "3b", 0, 0, 0.5], ["F", "18f", 0.0329, 0.3673, 0.2437]], "relaxed_in": "r²SCAN", "starting_structure": "a measured one from the Crystallography Open Database", "slab": {"atoms": 40, "thickness_A": 19.3, "surface_cell": {"a": 5.22, "b": 5.8, "gamma": 90.0}}}, "values": {"surface_energy_J_per_m2": 0.38, "ionisation_energy_eV": 8.46, "electron_affinity_eV": 5.22, "ionisation_energy_hse06_eV": 9.68, "electron_affinity_hse06_eV": 4.72, "gap_at_face_eV": 2.92, "filled_surface_states_above_valence_top_eV": 0.33, "tensile_surface_stress_averaged_over_directions_N_per_m": 0.3, "outer_atoms_move_out_from_slab_middle_A": {"F": -0.02}}, "ground_state": {"method": "r²SCAN", "program": "dft", "energy_above_hull_meV_per_atom": 0, "magnetic_order": "none"}, "notes_on_the_results": {"notes": ["The values leave out spin–orbit coupling, which takes the crystal's gap from 3.25 to 2.99 eV, and can move both band edges."]}, "run_times": {"this_property": ["The learned potential PET-OMat, first guess at the structure, which DFT may not use (8 atoms): 10 s on 4 vCPUs (Intel Xeon).", "The learned potential PET-OMat, screening and relaxations of candidate slabs, 3 runs (at most 128 atoms): from 2.2 min (1 face) to 15 min (14 faces) on 16 vCPUs (AMD EPYC), summing to 20 min.", "r²SCAN relaxation in a fixed cell, 4 runs (cell with vacuum): from 14 s (24 atoms, 12 k-points, 7 steps) to 47 s (48 atoms, 8 k-points, 10 steps) on 16 vCPUs (AMD EPYC), summing to 2.2 min.", "r²SCAN single point, 4 runs (cell with vacuum): from 11 s (24 atoms, 16 k-points) to 25 s (48 atoms, 8 k-points) on 16 vCPUs (AMD EPYC), summing to 76 s.", "r²SCAN single point, 4 runs: from 8 s (8 atoms, 112 k-points) to 19 s (24 atoms, 9 k-points, cell with vacuum) on 4 vCPUs (AMD EPYC), summing to 58 s.", "r²SCAN single point with band energies (40 atoms, 16 k-points, bands at 38 k-points, cell with vacuum): 47 s on 16 vCPUs (AMD EPYC).", "r²SCAN single point with band energies, 2 runs (8 atoms, bands at 1 k-point): 5 s (4×4×4 k-mesh) and 6 s (50 k-points) on 4 vCPUs (AMD EPYC).", "HSE06 single point with band energies (8 atoms, 50 k-points, bands at 3 k-points): 9 s on 16 vCPUs (AMD EPYC).", "HSE06 single point (24 atoms, 9 k-points, cell with vacuum): 4.5 min on 16 vCPUs (AMD EPYC).", "Together these used 7.8 vCPU-hours.", "These runs were for 3 cuts of its faces together."]}}